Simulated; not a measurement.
{"formula": "Sc2S3", "space_group": "C2/m", "property": "point defect", "of": {"defect": "interstitial Li"}, "method": {"name": "HSE06 supercell at one k-point, with the atoms held where r²SCAN left them after a search in PBEsol, and corrected for its size", "program": "VASP 6.6.1, with our DFT code for the band gap and the permittivities, and pydefect 0.10.1 for the correction"}, "notes": ["Charges from +1 to −1 were calculated, in a supercell of 50 atoms whose images lie 10.4 Å apart. There, at one mean-value k-point, away from Γ, VASP relaxed eight defect structures with PBEsol, and then, with r²SCAN, the best at each charge that the defect held. A relaxation stops, often at its first step in the second functional, once it is predicted to gain under 4 meV more in the first or 8 meV in the second, and that gain is counted. One that runs out of steps may have up to 50 meV left. The size correction (after Kumagai and Oba) uses a static permittivity of 20 to 22 by axis.", "Only its likeliest places were calculated, so a lower one may have been missed. Only the nearest neighbours are listed, so longer bonds may be left out.", "A shallow level's depth isn't the hybrid's own, since the model takes its mass and permittivity from the study in r²SCAN.", "The remaining notes are on the crystal's structure and ground state.", "The gap in r²SCAN is typically 20 to 30% too narrow, by our tests."], "caution": "Some of these results are doubtful; see the notes after them.", "structure": {"cell": {"a": 6.404, "b": 11.076, "c": 6.37, "beta": 109.55}, "sites": [["Sc", "2a", 0, 0, 0], ["Sc", "2d", 0, 0.5, 0.5], ["Sc", "4g", 0, 0.3328, 0], ["S", "4i", 0.2622, 0, 0.7556], ["S", "8j", 0.2487, 0.338, 0.7595]], "relaxed_in": "r²SCAN", "starting_structure": "a calculated one from the Materials Project"}, "values": {"host_band_gap_eV": 1.92, "stable_charges": [1, 0], "transition_levels": [{"charges": "+1/0", "above_valence_band_eV": 1.9, "below_conduction_band_eV": 0.01, "kind": "shallow donor"}]}, "ground_state": {"method": "r²SCAN", "program": "our DFT code", "energy_above_hull_meV_per_atom": 0, "magnetic_order": "none"}, "notes_on_the_results": {"notes": ["VASP then ran HSE06 on two of the defect's structures and on the perfect cell, with the atoms held. Those are the states that were stable in r²SCAN or might become so, and the hybrid hasn't tested any other charge. The valence-band top is the perfect cell's highest level, moved by r²SCAN's step from its k-point to the true top, and the gap of 1.9 eV is HSE06's by our DFT code.", "As the Fermi level rises through the gap, the defect's charge goes from +1 to 0. (+1/0) is shallow: no deeper state of its electron was found, and a hydrogen-like model with a calculated band mass of 0.47 free-electron masses binds it by roughly 0.015 eV. No negative state was found to be stable in the gap.", "Counting from the valence-band top, the study from r²SCAN's energies, in the same gap, has (+1/0) shallow, about 0.015 eV from the conduction-band bottom by a hydrogen-like model.", "At a charge of +1, it has 6 S at 2.61 to 2.64 Å.", "In HSE06 some of the charge is in a band at a charge of 0, so that state is left out.", "These further numbers aren't settled. A state at a charge of 0 isn't counted, since some of the charge is in a band. If it is counted, then by HSE06's own states, at +1 and 0, (+1/0) lies 0.11 eV inside the conduction band. The energy of so spread an electron depends on the cell. At its one k-point, the perfect crystal's lowest empty level lies 0.33 eV above the conduction-band bottom, and the electron gains up to 0.12 eV by exchange with itself.", "Another form of this crystal is 4 meV per atom lower, so this one may be unstable to a distortion that this supercell can't hold."], "on_the_method": {"known_error": "This sort of defect wasn't checked systematically, but donors' levels deeper than 0.1 eV were 0.3 eV from measured ones on average, and anion vacancies' 0.5 eV."}}, "run_times": {"this_property": ["Our DFT code, r²SCAN single point (10 atoms, 36 k-points): 8 s on 4 vCPUs (AMD EPYC).", "Our DFT code, HSE06 single point with band energies (10 atoms, 80 k-points, bands at 2 k-points): 86 s on 16 vCPUs (AMD EPYC).", "Our DFT code, r²SCAN single point with band energies (10 atoms, 100 k-points, bands at 4 k-points): 8 s on 4 vCPUs (AMD EPYC).", "Our DFT code, r²SCAN DFPT Γ-point phonons, permittivity and Born charges with their ground state (10 atoms, 80 k-points, further k-points of its own for the field's response): 44 s on 16 vCPUs (AMD EPYC).", "pydefect, finite-size charge corrections, 9 runs: 2 to 3 s each on 4 vCPUs (AMD EPYC), summing to 23 s.", "Its runs, timed or not, include those on the perfect crystal, and the semilocal search for the defect's structures."]}}